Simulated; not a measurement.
{"series": "Wet etching by HF, with 3 further water molecules: Si(OH)₃ bound to a substituted Si", "what_changes": "the group that leaves", "about": "These values are gathered from the members' own records, and the series may have further members that aren't given here. A pair of members is compared in the methods that have both. The methods disagree on it if two put it in opposite orders, each by more than any stated margin, and it's otherwise too close to tell if one is within that margin. Signs are counted likewise. A percentage is null where the mean size is within the margin. Agreement between methods doesn't show that they're right.", "quantities": [{"quantity": "the free-energy barrier at 25 °C, in kJ/mol, as the largest rise from the separate reactants, their complex or an intermediate", "methods_and_checks": ["Each cluster is a free molecule, whose name gives the bond that breaks after a dash, or as atoms 1 and 2 of its SMILES, and one step's rate isn't a film's etch rate. The functionals' values are def2-TZVPD single points by PySCF 2.15.1, in SMD water unless another continuum is named, on B3LYP-D4's structures, which a learned potential proposed, and with B3LYP-D4's vibrations. Any CCSD(T) is Psi4 1.11's DLPNO, with MP2's correction to the basis limit and ωB97M-V's solvation. The separate reactants are the cluster alone, and the etchant with its waters, each at 1 mol/L but for water, which is pure. Every method's barrier is along the path whose top is the lowest found by ωB97M-V, though it may start from a minimum beside that path, and every method's highest free energy is on that same path, which needn't be the lowest by the other methods. These calculations missed their check against measurements. ωB97M-V's barriers are 13 kJ/mol (17%) off on average for molecules in water, and order 49 of 53 clearly different pairs rightly, but its differences are about as far off as the measured ones are large. Against films' etch rates it's 27 kJ/mol (30%) off for Si, Ge and their compounds, and 44 (54%) too low for metals' oxides. It orders only 24 of 35 clear pairs of films rightly, and wrongly makes nitride faster than silica in dilute HF, and Ge slower than Si in H₂O₂."], "members": [{"member": "Si(OH)₃–SiH₃", "note": "Associative.", "ωB97M-V": 71.5, "PBE0-D3(BJ)": 73.0, "r²SCAN-D4": 67.6, "LC-ωPBE-D3(BJ)": 91.0, "CCSD(T)": 82.6, "ωB97M-V in C-PCM": 79.7}, {"member": "Si(OH)₃–SiH₂OH", "note": "Associative.", "ωB97M-V": 78.8, "PBE0-D3(BJ)": 80.8, "r²SCAN-D4": 75.8, "LC-ωPBE-D3(BJ)": 98.5, "CCSD(T)": 91.6, "ωB97M-V in C-PCM": 84.9}, {"member": "Si(OH)₃–Si(OH)₃", "note": "Associative.", "ωB97M-V": 79.5, "PBE0-D3(BJ)": 83.3, "r²SCAN-D4": 79.8, "LC-ωPBE-D3(BJ)": 101.2, "ωB97M-V in C-PCM": 83.9}, {"member": "Si(OH)₃–SiH₂F", "note": "Associative.", "ωB97M-V": 74.0, "PBE0-D3(BJ)": 79.8, "r²SCAN-D4": 74.5, "LC-ωPBE-D3(BJ)": 96.1, "CCSD(T)": 88.5, "ωB97M-V in C-PCM": 85.1}, {"member": "Si(OH)₃–SiF₃", "note": "Associative.", "ωB97M-V": 33.7, "PBE0-D3(BJ)": 43.6, "r²SCAN-D4": 43.1, "LC-ωPBE-D3(BJ)": 53.4, "ωB97M-V in C-PCM": 47.0}, {"member": "Si(OH)₃–SiH₂CH₃", "note": "Associative.", "ωB97M-V": 102.5, "PBE0-D3(BJ)": 103.0, "r²SCAN-D4": 97.0, "LC-ωPBE-D3(BJ)": 121.5, "CCSD(T)": 112.5, "ωB97M-V in C-PCM": 111.0}, {"member": "Si(OH)₃–SiH₂BH₃⁻", "note": "Associative.", "ωB97M-V": 171.9, "PBE0-D3(BJ)": 167.0, "r²SCAN-D4": 159.3, "LC-ωPBE-D3(BJ)": 189.6, "CCSD(T)": 180.0, "ωB97M-V in C-PCM": 178.7}, {"member": "Si(OH)₃–SiH₂PH₂", "note": "Associative.", "ωB97M-V": 76.0, "PBE0-D3(BJ)": 72.6, "r²SCAN-D4": 70.0, "LC-ωPBE-D3(BJ)": 90.2, "CCSD(T)": 85.5, "ωB97M-V in C-PCM": 79.5}], "agreement": {"margin": 4.0, "all methods": {"on_each_member's_sign": {"agree": 8, "disagree": 0}, "on_each_pair's_order": {"agree": 20, "disagree": 0, "too_close_to_tell": 8}}, "PBE0-D3(BJ) against ωB97M-V": {"on_each_member's_sign": {"agree": 8, "disagree": 0}, "on_each_pair's_order": {"agree": 20, "disagree": 0, "too_close_to_tell": 8}, "mean_difference": 1.9, "mean_absolute_difference_as_percent_of_the_mean_size": 4.6, "mean_absolute_difference_in_changes_between_members_as_percent_of_their_mean_size": 14.0}, "r²SCAN-D4 against ωB97M-V": {"on_each_member's_sign": {"agree": 8, "disagree": 0}, "on_each_pair's_order": {"agree": 21, "disagree": 0, "too_close_to_tell": 7}, "mean_difference": -2.6, "mean_absolute_difference_as_percent_of_the_mean_size": 6.0, "mean_absolute_difference_in_changes_between_members_as_percent_of_their_mean_size": 17.9}, "LC-ωPBE-D3(BJ) against ωB97M-V": {"on_each_member's_sign": {"agree": 8, "disagree": 0}, "on_each_pair's_order": {"agree": 21, "disagree": 0, "too_close_to_tell": 7}, "mean_difference": 19.2, "mean_absolute_difference_as_percent_of_the_mean_size": 22.3, "mean_absolute_difference_in_changes_between_members_as_percent_of_their_mean_size": 6.8}, "ωB97M-V in C-PCM against ωB97M-V": {"on_each_member's_sign": {"agree": 8, "disagree": 0}, "on_each_pair's_order": {"agree": 20, "disagree": 0, "too_close_to_tell": 8}, "mean_difference": 7.74, "mean_absolute_difference_as_percent_of_the_mean_size": 9.0, "mean_absolute_difference_in_changes_between_members_as_percent_of_their_mean_size": 9.7}, "CCSD(T) against ωB97M-V": {"on_each_member's_sign": {"agree": 6, "disagree": 0}, "on_each_pair's_order": {"agree": 10, "disagree": 0, "too_close_to_tell": 5}, "mean_difference": 11.0, "mean_absolute_difference_as_percent_of_the_mean_size": 11.5, "mean_absolute_difference_in_changes_between_members_as_percent_of_their_mean_size": 7.3}}}, {"quantity": "the path's highest free energy above the separate reactants at 25 °C, in kJ/mol", "methods_and_checks": ["Each cluster is a free molecule, whose name gives the bond that breaks after a dash, or as atoms 1 and 2 of its SMILES, and one step's rate isn't a film's etch rate. The functionals' values are def2-TZVPD single points by PySCF 2.15.1, in SMD water unless another continuum is named, on B3LYP-D4's structures, which a learned potential proposed, and with B3LYP-D4's vibrations. Any CCSD(T) is Psi4 1.11's DLPNO, with MP2's correction to the basis limit and ωB97M-V's solvation. The separate reactants are the cluster alone, and the etchant with its waters, each at 1 mol/L but for water, which is pure. Every method's barrier is along the path whose top is the lowest found by ωB97M-V, though it may start from a minimum beside that path, and every method's highest free energy is on that same path, which needn't be the lowest by the other methods. These calculations missed their check against measurements. ωB97M-V's barriers are 13 kJ/mol (17%) off on average for molecules in water, and order 49 of 53 clearly different pairs rightly, but its differences are about as far off as the measured ones are large. Against films' etch rates it's 27 kJ/mol (30%) off for Si, Ge and their compounds, and 44 (54%) too low for metals' oxides. It orders only 24 of 35 clear pairs of films rightly, and wrongly makes nitride faster than silica in dilute HF, and Ge slower than Si in H₂O₂."], "members": [{"member": "Si(OH)₃–SiH₃", "ωB97M-V": 71.5, "PBE0-D3(BJ)": 73.0, "r²SCAN-D4": 67.6, "LC-ωPBE-D3(BJ)": 91.0, "CCSD(T)": 82.6, "ωB97M-V in C-PCM": 79.7}, {"member": "Si(OH)₃–SiH₂OH", "ωB97M-V": 78.8, "PBE0-D3(BJ)": 80.8, "r²SCAN-D4": 75.8, "LC-ωPBE-D3(BJ)": 98.5, "CCSD(T)": 91.6, "ωB97M-V in C-PCM": 84.9}, {"member": "Si(OH)₃–Si(OH)₃", "ωB97M-V": 79.5, "PBE0-D3(BJ)": 83.3, "r²SCAN-D4": 79.8, "LC-ωPBE-D3(BJ)": 101.2, "ωB97M-V in C-PCM": 83.9}, {"member": "Si(OH)₃–SiH₂F", "ωB97M-V": 74.0, "PBE0-D3(BJ)": 79.8, "r²SCAN-D4": 74.5, "LC-ωPBE-D3(BJ)": 96.1, "CCSD(T)": 88.5, "ωB97M-V in C-PCM": 85.1}, {"member": "Si(OH)₃–SiF₃", "ωB97M-V": 33.7, "PBE0-D3(BJ)": 43.6, "r²SCAN-D4": 42.8, "LC-ωPBE-D3(BJ)": 53.4, "ωB97M-V in C-PCM": 47.0}, {"member": "Si(OH)₃–SiH₂CH₃", "ωB97M-V": 102.5, "PBE0-D3(BJ)": 103.0, "r²SCAN-D4": 97.0, "LC-ωPBE-D3(BJ)": 121.5, "CCSD(T)": 112.5, "ωB97M-V in C-PCM": 111.0}, {"member": "Si(OH)₃–SiH₂BH₃⁻", "ωB97M-V": 171.9, "PBE0-D3(BJ)": 167.0, "r²SCAN-D4": 159.3, "LC-ωPBE-D3(BJ)": 189.6, "CCSD(T)": 180.0, "ωB97M-V in C-PCM": 178.7}, {"member": "Si(OH)₃–SiH₂PH₂", "ωB97M-V": 76.0, "PBE0-D3(BJ)": 72.6, "r²SCAN-D4": 70.0, "LC-ωPBE-D3(BJ)": 90.2, "CCSD(T)": 85.5, "ωB97M-V in C-PCM": 79.5}], "agreement": {"margin": 4.0, "all methods": {"on_each_member's_sign": {"agree": 8, "disagree": 0}, "on_each_pair's_order": {"agree": 20, "disagree": 0, "too_close_to_tell": 8}}, "PBE0-D3(BJ) against ωB97M-V": {"on_each_member's_sign": {"agree": 8, "disagree": 0}, "on_each_pair's_order": {"agree": 20, "disagree": 0, "too_close_to_tell": 8}, "mean_difference": 1.9, "mean_absolute_difference_as_percent_of_the_mean_size": 4.6, "mean_absolute_difference_in_changes_between_members_as_percent_of_their_mean_size": 14.0}, "r²SCAN-D4 against ωB97M-V": {"on_each_member's_sign": {"agree": 8, "disagree": 0}, "on_each_pair's_order": {"agree": 21, "disagree": 0, "too_close_to_tell": 7}, "mean_difference": -2.64, "mean_absolute_difference_as_percent_of_the_mean_size": 5.9, "mean_absolute_difference_in_changes_between_members_as_percent_of_their_mean_size": 17.8}, "LC-ωPBE-D3(BJ) against ωB97M-V": {"on_each_member's_sign": {"agree": 8, "disagree": 0}, "on_each_pair's_order": {"agree": 21, "disagree": 0, "too_close_to_tell": 7}, "mean_difference": 19.2, "mean_absolute_difference_as_percent_of_the_mean_size": 22.3, "mean_absolute_difference_in_changes_between_members_as_percent_of_their_mean_size": 6.8}, "ωB97M-V in C-PCM against ωB97M-V": {"on_each_member's_sign": {"agree": 8, "disagree": 0}, "on_each_pair's_order": {"agree": 20, "disagree": 0, "too_close_to_tell": 8}, "mean_difference": 7.74, "mean_absolute_difference_as_percent_of_the_mean_size": 9.0, "mean_absolute_difference_in_changes_between_members_as_percent_of_their_mean_size": 9.7}, "CCSD(T) against ωB97M-V": {"on_each_member's_sign": {"agree": 6, "disagree": 0}, "on_each_pair's_order": {"agree": 10, "disagree": 0, "too_close_to_tell": 5}, "mean_difference": 11.0, "mean_absolute_difference_as_percent_of_the_mean_size": 11.5, "mean_absolute_difference_in_changes_between_members_as_percent_of_their_mean_size": 7.3}}}, {"quantity": "the free energy of the whole reaction with the neutral reagent, between separate molecules with no explicit water at 25 °C, in kJ/mol", "methods_and_checks": ["Each cluster is a free molecule, whose name gives the bond that breaks after a dash, or as atoms 1 and 2 of its SMILES, and one step's rate isn't a film's etch rate. The functionals' values are def2-TZVPD single points by PySCF 2.15.1, in SMD water unless another continuum is named, on B3LYP-D4's structures, which a learned potential proposed, and with B3LYP-D4's vibrations. Any CCSD(T) is Psi4 1.11's DLPNO, with MP2's correction to the basis limit and ωB97M-V's solvation. The separate reactants are the cluster alone, and the etchant with its waters, each at 1 mol/L but for water, which is pure.", "Against eight measured equilibria, ωB97M-V's net reactions are 28 kJ/mol (109%) too favourable for the four in which HF replaces a borate's OH, and 6 (47%) off on average for the rest.", "Against the NBS tables (Wagman et al., J. Phys. Chem. Ref. Data 11, Suppl. 2, 1982), ωB97M-V in SMD hydrates a lone HF 14 kJ/mol (43%) too weakly, and a water 4 kJ/mol (16%) too strongly, which by itself makes the side with HF too high."], "members": [{"member": "Si(OH)₃–SiH₃", "ωB97M-V": -163.8, "PBE0-D3(BJ)": -142.8, "r²SCAN-D4": -160.7, "LC-ωPBE-D3(BJ)": -148.9, "CCSD(T)": -160.9, "ωB97M-V in C-PCM": -165.5}, {"member": "Si(OH)₃–SiH₂OH", "ωB97M-V": -173.0, "PBE0-D3(BJ)": -152.3, "r²SCAN-D4": -170.6, "LC-ωPBE-D3(BJ)": -157.8, "CCSD(T)": -170.8, "ωB97M-V in C-PCM": -174.5}, {"member": "Si(OH)₃–Si(OH)₃", "ωB97M-V": -177.5, "PBE0-D3(BJ)": -157.0, "r²SCAN-D4": -174.2, "LC-ωPBE-D3(BJ)": -162.0, "CCSD(T)": -176.5, "ωB97M-V in C-PCM": -179.1}, {"member": "Si(OH)₃–SiH₂F", "ωB97M-V": -171.8, "PBE0-D3(BJ)": -150.7, "r²SCAN-D4": -168.4, "LC-ωPBE-D3(BJ)": -156.5, "CCSD(T)": -170.0, "ωB97M-V in C-PCM": -172.9}, {"member": "Si(OH)₃–SiF₃", "ωB97M-V": -172.8, "PBE0-D3(BJ)": -153.5, "r²SCAN-D4": -170.5, "LC-ωPBE-D3(BJ)": -158.1, "CCSD(T)": -173.7, "ωB97M-V in C-PCM": -173.6}, {"member": "Si(OH)₃–SiH₂CH₃", "ωB97M-V": -167.3, "PBE0-D3(BJ)": -146.3, "r²SCAN-D4": -164.8, "LC-ωPBE-D3(BJ)": -151.9, "CCSD(T)": -164.8, "ωB97M-V in C-PCM": -169.3}, {"member": "Si(OH)₃–SiH₂BH₃⁻", "ωB97M-V": -159.8, "PBE0-D3(BJ)": -139.9, "r²SCAN-D4": -157.5, "LC-ωPBE-D3(BJ)": -146.6, "CCSD(T)": -157.0, "ωB97M-V in C-PCM": -163.0}, {"member": "Si(OH)₃–SiH₂PH₂", "ωB97M-V": -161.9, "PBE0-D3(BJ)": -139.3, "r²SCAN-D4": -157.1, "LC-ωPBE-D3(BJ)": -146.0, "CCSD(T)": -158.7, "ωB97M-V in C-PCM": -165.3}], "agreement": {"margin": 4.0, "all methods": {"on_each_member's_sign": {"agree": 8, "disagree": 0}, "on_each_pair's_order": {"agree": 17, "disagree": 0, "too_close_to_tell": 11}}, "PBE0-D3(BJ) against ωB97M-V": {"on_each_member's_sign": {"agree": 8, "disagree": 0}, "on_each_pair's_order": {"agree": 20, "disagree": 0, "too_close_to_tell": 8}, "mean_difference": 20.8, "mean_absolute_difference_as_percent_of_the_mean_size": 12.3, "mean_absolute_difference_in_changes_between_members_as_percent_of_their_mean_size": 14.7}, "r²SCAN-D4 against ωB97M-V": {"on_each_member's_sign": {"agree": 8, "disagree": 0}, "on_each_pair's_order": {"agree": 18, "disagree": 0, "too_close_to_tell": 10}, "mean_difference": 3.01, "mean_absolute_difference_as_percent_of_the_mean_size": 1.8, "mean_absolute_difference_in_changes_between_members_as_percent_of_their_mean_size": 12.5}, "LC-ωPBE-D3(BJ) against ωB97M-V": {"on_each_member's_sign": {"agree": 8, "disagree": 0}, "on_each_pair's_order": {"agree": 20, "disagree": 0, "too_close_to_tell": 8}, "mean_difference": 15.0, "mean_absolute_difference_as_percent_of_the_mean_size": 8.9, "mean_absolute_difference_in_changes_between_members_as_percent_of_their_mean_size": 11.6}, "CCSD(T) against ωB97M-V": {"on_each_member's_sign": {"agree": 8, "disagree": 0}, "on_each_pair's_order": {"agree": 20, "disagree": 0, "too_close_to_tell": 8}, "mean_difference": 1.94, "mean_absolute_difference_as_percent_of_the_mean_size": 1.3, "mean_absolute_difference_in_changes_between_members_as_percent_of_their_mean_size": 19.7}, "ωB97M-V in C-PCM against ωB97M-V": {"on_each_member's_sign": {"agree": 8, "disagree": 0}, "on_each_pair's_order": {"agree": 19, "disagree": 0, "too_close_to_tell": 9}, "mean_difference": -1.91, "mean_absolute_difference_as_percent_of_the_mean_size": 1.1, "mean_absolute_difference_in_changes_between_members_as_percent_of_their_mean_size": 14.4}}}]}